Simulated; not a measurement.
{"formula": "KIrAsO6", "space_group": "P312", "property": "Mössbauer parameters", "of": {"nucleus": "193Ir"}, "method": {"name": "r²SCAN", "program": "dft", "known_error": "These runs use the DFT code's usual PAW data, as the ground state did."}, "notes": ["The hyperfine field rests on the calculated magnetic order, leaves out its orbital and dipolar parts, which can be as large, and isn't given as a value. It has hardly been tested at this nucleus, and may be several times off.", "Spin–orbit coupling is left out, which can move the gradients at and beside Ir. In our tests it moved some heavy elements' by next to nothing, and Bi's in Bi₂Se₃ by over half.", "The gradients are those of the magnetic state, whose order, uneven filling of the orbitals or slight distortion can give a site a gradient or an asymmetry that the structure's symmetry forbids.", "The gradient at Ir depends on how its open d shell is filled, which spin–orbit coupling, left out here, can change. In our tests on four salts of Fe with nearly degenerate d orbitals, the splittings were mostly 1.6 to 3 times too large.", "The remaining notes are on the crystal's structure and ground state.", "The magnetic orders were compared without spin–orbit coupling, which is strong on Ir, and can change which is lowest.", "r²SCAN can choose the wrong magnetic order, or give one to a crystal that really has none."], "caution": "The crystal's structure or ground state is in some doubt; see the notes after the results.", "structure": {"cell": {"a": 5.017, "c": 6.02}, "sites": [["K", "1a", 0, 0, 0], ["Ir", "1d", "1/3", "2/3", 0.5], ["As", "1f", "2/3", "1/3", 0.5], ["O", "6l", 0.3817, 0.0122, 0.3277]], "relaxed_in": "r²SCAN", "starting_structure": "a calculated one from the Alexandria database"}, "values": {"sites": {"Ir": {"isomer_shift_mm_per_s": 0.77, "quadrupole_splitting_mm_per_s": 1.05, "Vzz_1e21_V_per_m2": 6.81, "asymmetry": 0.12, "Vzz_axis": "along c", "contact_hyperfine_field_T": null}}}, "ground_state": {"method": "r²SCAN", "program": "dft", "energy_above_hull_meV_per_atom": 54, "magnetic_order": "antiferromagnetic", "kind_of_order_is_decided_in_this_method": false}, "notes_on_the_results": {"notes": ["The parameters are for atoms at rest. Velocities are for the γ ray of 73 keV. The splitting has the sign of eQVzz, for the ground level's tabulated quadrupole moment Q of +751 mb (Stone, IAEA, INDC(NDS)-0833, 2021).", "At Ir the calculation gives a contact hyperfine field of size 79.6 T.", "By Löwdin's projections in the DFT code, Ir's d orbitals hold 6.57 electrons, and dxy + dx²−y² − (dxz + dyz)/2 − dz² is −0.05, with z along the axis of Vzz. These counts move charge from anions to cations, so they compare only between sites with like neighbours, and to about 0.03 electron. A positive imbalance makes Vzz more positive, but uneven p orbitals, which aren't counted, often outweigh it.", "The isomer shift is against Ir metal, from the density at the nucleus by a straight line that is fitted to the measured shifts of 7 sites. So few sites make the known error itself unsure, and five of them are complex ions, which we calculated in salts of our own choice.", "The remaining notes are on the crystal's structure and ground state.", "The magnetic order is undecided, since the states that were compared may fill their orbitals differently.", "Without a U, the gap in r²SCAN of a compound with moments on an open d shell can be several times too narrow."]}, "run_times": {"this_property": ["r²SCAN single point with electric field gradients (18 atoms, 144 k-points, spin-polarised): 2.1 min on 4 vCPUs (Intel Xeon).", "r²SCAN single point (18 atoms, 144 k-points, spin-polarised): 67 s on 16 vCPUs (Intel Xeon).", "Together these used 26 vCPU-minutes."]}}